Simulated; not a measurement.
{"formula": "CaIrP", "space_group": "I4_1md", "property": "orbital make-up of the electronic states", "method": {"name": "r²SCAN, with Löwdin's projections of the states", "program": "our DFT code", "known_error": "In our tests on 61 crystals, our DFT code and VASP agreed within 0.05 eV on a centre and 1 point on a share nine times in ten, but another choice of orbitals often changes a share by 10 to 60% of itself, and typically moves a centre by 0.1 eV, or by 0.3 for an early metal's d and 0.7 for a metal's p."}, "notes": ["Our DFT code projects the states on free atoms' orbitals, made orthogonal by Löwdin's method, and our own script averages over energy, so counts and shares are approximate.", "A shell's centre is the mean energy of the middle 80% of its filled states, over all its element's atoms, and its marks are the means around their 10% and 90% points. Its count includes its share of the bonds, so a formally empty shell has one too.", "Energies are from the Fermi level, and states are counted down to −12 eV, or −17 for P 3p. A shell may have gaps between its marks, so its centre is a mean and needn't be a level. Weight in a distant band can pull a mark far out, and the centre too.", "Densities of states are of both spins, and are converged to about 5%, except beside narrow peaks and in dips. Those at the Fermi level are averaged over about 0.1 eV, so beside a steep edge they take in its tail.", "The rest of the states lies in shells that aren't named, such as most elements' outer s, or in no orbital, as between the atoms. Most metals' empty p shells aren't projected on, so their neighbours' counts and shares take in part of that weight.", "The empty d shell of Ca is projected on for the shares, and not for the counts.", "The d shell of Ca is wide enough to take in part of the neighbours' states, so its weight at the Fermi level can be too high.", "These states are calculated without spin–orbit coupling, which would split Ir 5d."], "structure": {"cell": {"a": 4.162, "c": 13.241}, "sites": [["Ca", "4a", 0, 0, 0], ["Ir", "4a", 0, 0, 0.413], ["P", "4a", 0, 0, 0.585]], "relaxed_in": "r²SCAN", "starting_structure": "a calculated one, made by putting other elements into a structure from the Materials Project or the Crystallography Open Database and relaxing it with the learned potential PET-OMat"}, "values": {"filled_shells": {"Ir 5d": {"electrons_per_atom": 8.3, "centre_eV": -3.06, "lower_mark_eV": -5.6, "upper_mark_eV": -1.2}, "P 3p": {"electrons_per_atom": 3.9, "centre_eV": -4.49, "lower_mark_eV": -6.4, "upper_mark_eV": -1.1}}, "states_at_the_fermi_level_per_eV_per_atom": 0.45, "mean_states_per_eV_per_atom_in_ranges_from_the_fermi_level": {"−1.5 to 0 eV": 0.46, "−0.3 to 0 eV": 0.21, "0 to 0.3 eV": 0.51, "0 to 1.5 eV": 0.45}, "shares_at_the_fermi_level_percent": {"Ir 5d": 44, "P 3p": 30, "Ca 3d": 16, "the rest": 10}, "states_at_the_fermi_level_per_eV_per_atom_of_its_element": {"Ca 3d": 0.22, "Ir 5d": 0.59, "P 3p": 0.41}}, "ground_state": {"method": "r²SCAN", "program": "our DFT code", "energy_above_hull_meV_per_atom": 62, "magnetic_order": "none"}, "notes_on_the_results": {"notes": ["Within 1.5 eV of the Fermi level the density of states, per eV and atom and averaged over about 0.1 eV, is highest (0.75) at the lower end of that range. Within 1.5 eV of the Fermi level it is lowest (0.14) at −0.20 eV.", "The remaining notes are on the crystal's structure and ground state.", "The crystal lies 62 meV per atom above another structure of this formula, one built by analogy with a form of SrIrP, in space group P2_13."]}, "run_times": {"this_property": ["Our DFT code, r²SCAN single point with density of states, 2 runs (6 atoms, 9×9×9 k-mesh, 17×17×17 k-mesh for the density of states): 31 to 51 s each on 16 vCPUs (Intel Xeon).", "Of these, the runs added for the analysis of the shells (methods run: r²SCAN) used 8.3 vCPU-minutes.", "Of these, the runs added for the analysis of the Fermi level (methods run: r²SCAN) used 14 vCPU-minutes.", "A calculation may also rest on runs that weren't added for it."]}}